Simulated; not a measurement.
{"formula": "SbSeI", "space_group": "Pnma", "property": "relaxed structure and ground state", "method": {"name": "BLYP", "program": "dft", "in_general": "The crystal is relaxed with density functional theory in a plane-wave PAW code, using BLYP, a GGA functional, with spin. DFT starts from a learned potential's guess (PET-MAD or PET-OMat) where that lies near the starting structure, and from the starting structure too where the guess goes far. A few collinear magnetic orders are tried wherever a moment survives, and the relaxation keeps the starting symmetry unless such an order lowers it. All this is at 0 K, for perfectly ordered crystals, without zero-point energy, spin–orbit coupling, a Hubbard U or long-range dispersion forces.", "caveats": ["Spin–orbit coupling, which is left out, may narrow this gap. In our tests on 207 iodides, pooled over methods from PBE and r²SCAN to hybrids and G₀W₀, it took 0.2 eV off the gap in the median, and up to 0.5."]}, "caution": "Some of these results are doubtful; see the notes after them.", "structure": {"cell": {"a": 11.148, "b": 4.356, "c": 13.399}, "sites": [["Sb", "4c", 0.0332, 0.25, 0.1225], ["Se", "4c", 0.3553, 0.25, 0.5081], ["I", "4c", 0.1014, 0.25, 0.7449]], "relaxed_in": "BLYP", "starting_structure": "a measured one from the Crystallography Open Database", "before_relaxation": {"space_group": "Pnma", "cell": {"a": 8.698, "b": 4.127, "c": 10.412}, "sites": [["Sb", "4c", 0.1183, 0.25, 0.1285], ["Se", "4c", 0.3346, 0.25, 0.4518], ["I", "4c", 0.0156, 0.25, 0.6735]]}}, "values": {"volume_Å3_per_atom": 54.22, "density_g_per_cm3": 3.34, "formation_energy_eV_per_atom": -0.298, "band_gap_eV": 1.42, "least_direct_gap_eV": 1.46, "magnetic_order": "none"}, "measured": ["The calculation began from the structure of COD 1008204 (Ibanez et al., Journal of Solid State Chemistry, 1983, doi:10.1016/0022-4596(83)90082-8)."], "notes_on_the_results": {"notes": ["Relaxed SbSeI: space group Pnma, 12 atoms in the primitive cell, 54.22 Å³ per atom, 3.34 g/cm³", "Neighbours: Sb has 3 Se (1 at 2.65 and 2 at 2.94 Å) and 2 I at 3.19 Å [SbSe₃I₂ square pyramid]. Se has 3 Sb (1 at 2.65 and 2 at 2.94 Å). I has 2 Sb at 3.19 Å (86° apart).", "The strongest bonds, judged by their lengths, form chains, and the shortest contact between those is Se–I at 4.25 Å.", "DFT ends in this structure from a learned potential's guess, which lay near the starting structure.", "Formation energy: −0.298 eV per atom, from rhombohedral Sb (space group R-3m), trigonal Se (space group P3_121) and solid I₂ (space group Cmce).", "Magnetism: no moments survive from a start with parallel spins.", "Band gap (BLYP): 1.42 eV, indirect, from a point near k = (0, 0.17, 0) to Γ. At their nearest, the two edges' k-points lie 0.24 Å⁻¹ apart. The least direct gap is 1.46 eV, at Γ. Spin–orbit coupling, which is left out, may narrow this gap. In our tests on 207 iodides, pooled over methods from PBE and r²SCAN to hybrids and G₀W₀, it took 0.2 eV off the gap in the median, and up to 0.5. Here k is in the reciprocal axes of the conventional cell."], "on_the_method": {"caveats": ["Its layers, chains or molecules are all but unbound in this functional, so its volume probably depends on where the relaxation stopped."]}}, "run_times": {"this_calculation": ["BLYP single point (12 atoms, 36 k-points, spin-polarised): 11 s on 4 vCPUs (AMD EPYC).", "BLYP relaxation, 2 runs (12 atoms): 23 s (20 k-points, 7 steps) and 46 s (36 k-points, 14 steps) on 4 vCPUs (AMD EPYC).", "BLYP relaxation (12 atoms, 72 k-points, 2 steps): 14 s on 16 vCPUs (Intel Xeon).", "BLYP single point with band energies, 2 runs (12 atoms, 20 k-points): 11 s (bands at 11 k-points) and 26 s (bands at 46 k-points) on 4 vCPUs (AMD EPYC).", "Together these used 12 vCPU-minutes."]}}